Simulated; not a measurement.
{"formula": "EuPt2Si2", "space_group": "I4/mmm", "property": "relaxed structure and formation energy", "method": {"name": "r²SCAN", "program": "our DFT code", "known_error": "On alloys and other crystals with few anions or none in our tests, it missed measured formation enthalpies by 0.05 eV per atom and volumes by 1.5% on average. Its competing phases and elements may have used any of our builds. Put on one zero, their energies agreed within 0.13 meV per atom in nine of ten, but about one magnetic run in fifty ended in another state."}, "notes": ["A learned potential took the relaxation's first steps, and DFT finished it. No distortion of lower symmetry was looked for, except any that an order of spins or orbitals brings, so the crystal may be unstable against one.", "The values with spin–orbit coupling rest on a further run, with no atom moved and the spins started along c. All the others leave it out. In our tests on six compounds, our DFT code and VASP differed by 0.01 eV per atom on average in the coupling's effect on the formation energy.", "The hull is built from a list of measured and predicted phases of these elements, in the same method. Most of those were relaxed by a learned potential and then loosely by DFT, which in a few left the potential's cell as it was.", "In our tests the cohesive energies of 22 transition metals missed by 0.4 eV per atom on average, and a compound carries its elements' errors in proportion.", "The states at the Fermi level are averaged over about 0.1 eV.", "The formation energy is relative to distorted bcc Eu (antiferromagnetic in r²SCAN), fcc Pt and diamond Si.", "A real form can lie above another if it is made at high pressure or temperature. DFT can also misrank two forms, as r²SCAN puts rutile above anatase, and hcp Co above bcc.", "r²SCAN puts Eu's filled 4f levels too high, which narrows the gap of a compound of divalent Eu or closes it, and its volume can be 5% too small. It also binds trivalent Eu too weakly, by about 0.6 eV for each Eu atom beyond its usual error, in our test against measurement.", "r²SCAN can choose the wrong magnetic order in a metal."], "caution": "Some of these results are doubtful; see the notes after them.", "values": {"formation_energy_eV_per_atom": -0.997, "energy_above_hull_meV_per_atom": 73, "cohesive_energy_eV_per_atom": 5.57, "band_gap_eV": 0.0, "states_at_fermi_level_per_eV_per_atom": 0.67, "unenhanced_sommerfeld_coefficient_mJ_per_K2_per_mol_of_atoms": 1.59, "density_g_per_cm3": 11.16, "volume_Å3_per_atom": 17.81, "magnetic_order": "antiferromagnetic", "kind_of_order_is_decided_in_this_method": true, "net_moment_μB_per_formula_unit": 0.0, "formation_energy_with_spin_orbit_eV_per_atom": -0.985, "band_gap_with_spin_orbit_eV": 0.0, "states_at_fermi_level_with_spin_orbit_per_eV_per_atom": 0.78, "dimensions_of_bonding": 3, "is_polar": false, "nearest_neighbours_Å": {"Si–Si": 2.45, "Pt–Si": 2.46, "Eu–Si": 3.23}, "neighbours": {"Eu": "8 Si at 3.23 Å and 8 Pt at 3.27 Å [2 more Si at 3.75 Å]", "Pt": "4 Si at 2.46 Å, 4 Pt at 2.99 Å and 4 Eu at 3.27 Å", "Si": "1 Si at 2.45 Å, 4 Pt at 2.46 Å and 4 Eu at 3.23 Å [1 more Eu at 3.75 Å]"}, "lowest_mixture_of_other_formulas": [{"formula": "Eu2Pt3Si5", "space_group": "Ibam", "share_of_atoms": 0.5, "formation_energy_eV_per_atom": -0.955, "structure_is_from": "the Materials Project"}, {"formula": "EuPt3Si2", "space_group": "C2/m", "share_of_atoms": 0.3, "formation_energy_eV_per_atom": -1.011, "structure_is_by_analogy": true}, {"formula": "EuPt2Si", "space_group": "Cmcm", "share_of_atoms": 0.2, "formation_energy_eV_per_atom": -1.126, "structure_is_from": "Alexandria"}], "energy_above_that_mixture_meV_per_atom": 9}, "structure": {"cell": {"a": 4.228, "c": 9.959}, "sites": [["Eu", "2a", 0, 0, 0], ["Pt", "4d", 0, 0.5, 0.25], ["Si", "4e", 0, 0, 0.3768]], "relaxed_in": "r²SCAN", "before_relaxation": {"source": "a calculated one from the Materials Project", "space_group": "I4/mmm", "cell": {"a": 4.24, "c": 9.968}, "sites": [["Eu", "2a", 0, 0, 0], ["Pt", "4d", 0, 0.5, 0.25], ["Si", "4e", 0, 0, 0.3759]]}}, "notes_on_the_results": {"notes": ["In a separate calculation of its elastic constants at 0 K, a strain lowered the structure's energy, so it came out mechanically unstable. These values are for it undistorted.", "The crystal lies 73 meV per atom above another structure of this formula, one built by analogy with a form of LaPt₂Si₂, in space group P4/nmm. That structure has a formation energy of −1.070 eV per atom and 17.8 Å³ per atom, and is listed with 10 atoms in its primitive cell. On its own mesh of k-points, that structure's gap is zero in r²SCAN.", "The relaxed crystal is itself among the listed phases, one from the Materials Project, and the Materials Project or the COD lists a sample in its space group."]}, "run_times": {"relaxation_and_ground_state": ["Our DFT code, r²SCAN single point, 6 runs (spin-polarised): from 9 s (5 atoms, 128 k-points) to 32 s (10 atoms, 486 k-points) on 4 vCPUs (AMD EPYC), summing to 2.0 min.", "Our DFT code, r²SCAN single point (10 atoms, 256 k-points, spin-polarised, light settings): 12 s on 16 vCPUs (AMD EPYC).", "Our DFT code, r²SCAN relaxation, 2 runs (spin-polarised): 10 s (5 atoms, 512 k-points, 6 steps) and 21 s (10 atoms, 486 k-points, 5 steps) on 16 vCPUs (AMD EPYC).", "Our DFT code, r²SCAN single point with band energies (10 atoms, 486 k-points, bands at 126 k-points, spin-polarised): 17 s on 16 vCPUs (AMD EPYC).", "Our DFT code, r²SCAN single point with density of states (10 atoms, 147 k-points, 1,176-point k-mesh for the density of states, spin-polarised): 15 s on 16 vCPUs (AMD EPYC).", "Our DFT code, r²SCAN+SOC single point with density of states (10 atoms, 147 k-points, 1,176-point k-mesh for the density of states): 1.9 min on 16 vCPUs (AMD EPYC).", "Together these used 58 vCPU-minutes."]}}